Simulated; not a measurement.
{"formula": "BaSr2CuF8", "space_group": "P-1", "property": "lattice thermal conductivity", "of": {"temperature_K": 600}, "method": {"name": "the phonons' Boltzmann equation with three-phonon, four-phonon and isotope scattering but none by spins, and wave-like tunnelling between branches, on forces from r²SCAN", "program": "The DFT code, phono3py 4.13 and FourPhonon 1.3, with our own scripts for the force constants", "known_error": "In our tests near 300 K, some in PBEsol, crystals that were too anharmonic for this method or had imaginary modes came out at 0.3 to 4 times the measured value."}, "notes": ["Ba and Sr are ordered here on sites with like surroundings, over which a real sample may mix them at random. The conductivity is the ordered model's. Scattering by disorder is left out, so the disordered alloy's may be several times lower, above all where it mixes unlike masses.", "The forces are those of the ferromagnetic state that was calculated, at 0 K. Heat that the spins carry is left out, and so is their scattering of phonons. That scattering would lower the lattice's part, above all where the spins are disordered. In our test at 300 K, MnF₂, MnO and MnTe, and NiO and Fe₂O₃ with a U, came out at 0.7 to 1.4 times their measured conductivities, but Cr₂O₃ at 3.4 times.", "An element's sites are numbered in the order in which the structure lists them.", "Wavevectors q are in the reciprocal axes of the conventional cell.", "The remaining notes are on the crystal's structure and ground state.", "r²SCAN can choose the wrong magnetic order, or give one to a crystal that really has none."], "caution": "Some of these results are doubtful; see the notes after them.", "structure": {"cell": {"a": 4.219, "b": 5.779, "c": 8.136, "alpha": 83.44, "beta": 87.73, "gamma": 84.07}, "sites": [["Ba", "1a", 0, 0, 0], ["Sr", "2i", 0.4874, 0.4723, 0.2633], ["Cu", "1b", 0, 0, 0.5], ["F", "2i", 0.0391, 0.3299, 0.7565], ["F", "2i", 0.054, 0.1757, 0.2927], ["F", "2i", 0.3709, 0.7796, 0.473], ["F", "2i", 0.4818, 0.2669, 0.0145]], "relaxed_in": "r²SCAN", "starting_structure": "a calculated one from the Alexandria database"}, "values": {"conductivity_W_per_m_K": null}, "ground_state": {"method": "r²SCAN", "program": "dft", "energy_above_hull_meV_per_atom": 76, "magnetic_order": "ferromagnetic", "kind_of_order_is_decided_in_this_method": false}, "notes_on_the_results": {"notes": ["The conductivity isn't settled, since in displacements as large as thermal motion's at 600 K the cubic forces are 31.1% of the harmonic ones, and we trust force constants of the lattice at rest only up to 30%. The fitted force constants give no imaginary phonon.", "Its phonons' widths are on average 13.2% of their frequencies, where we trust this perturbation theory only up to 8%. The solution itself came to 0.91 W/(m K), as a mean over directions. That and the figures below may be far off, and count as no values. In our tests, crystals that were too anharmonic mostly came out at 0.4 to 0.9 times their measured conductivities, but CuI at 4 times. The force constants were fitted to the forces in 142 randomly displaced supercells, with Born charges found by perturbation theory with PBEsol+U, on the crystal as relaxed in that, with a U of 7 eV on Cu.", "By direction, the solution came to 0.94 W/(m K) along a, 0.93 along b and 0.83 along c, and its principal values are 0.75, 0.94 and 1.04. The lowest lies 31° from c.", "The heat capacity is 2.47 MJ/(m³ K). In displacements as large as classical thermal motion's, the cubic forces are 31% of the harmonic ones. The strongest bonds set that figure, which says little of a loosely held atom. Over all the modes, most of which carry little heat, the phonons' widths are on average 13.2% of their frequencies. Four-phonon collisions make 21% of the scattering of those that carry the heat.", "Half of the heat is carried by phonons below 43 cm⁻¹, and nine tenths below 193, in a spectrum that reaches 523. Half is carried by free paths of over 4.2 nm, in modes that hold 0.85% of the heat capacity. Half is carried by phonons that are faster than 2.1 km/s, and half by those that live longer than 1.9 ps. These medians follow whichever modes still carry the heat, so more scattering can raise them.", "By frequency, in steps of 50 cm⁻¹ from zero, the shares of the heat are 57, 22, 7, 3, 2, 2 and 3%, with 3% above 350. By branch, counted from the lowest at each wavevector, the first 6 carry 21, 28, 20, 4, 3 and 2%, and the other 30 together 22%.", "These are the 8 modes with the largest shares of the heat on this mesh of 693 wavevectors, each with its number of equivalent wavevectors, its frequency, speed and lifetime, and their joint share: branch 3 at q = (0, 0, 1/7), ×2, 24 cm⁻¹, 3.9 km/s, 8.8 ps, 2.7%; branch 3 at q = (0, 1/9, 0), ×2, 28 cm⁻¹, 4.3 km/s, 5.4 ps, 2.3%; branch 2 at q = (0, 1/9, 1/7), ×2, 19 cm⁻¹, 2.5 km/s, 15 ps, 2.0%; branch 2 at q = (1/11, 1/9, 0), ×2, 22 cm⁻¹, 2.5 km/s, 12 ps, 1.6%; branch 3 at q = (1/11, 0, 0), ×2, 30 cm⁻¹, 4.0 km/s, 3.6 ps, 1.6%; branch 1 at q = (0, 0, 1/7), ×2, 12 cm⁻¹, 2.3 km/s, 14 ps, 1.5%; branch 1 at q = (1/11, 0, 0), ×2, 16 cm⁻¹, 2.3 km/s, 10 ps, 1.4%; branch 2 at q = (0, 0, 1/7), ×2, 14 cm⁻¹, 2.4 km/s, 12 ps, 1.4%. The modes nearest Γ also stand for the longer waves that the mesh misses, so their shares, and those of the lowest frequencies, depend on the mesh. The four-phonon rates are sampled at random, so the lifetime and share of a mode that is scattered mostly that way can be far off.", "It would be 15% higher without four-phonon scattering, the same with one isotope of each element, and the same by relaxation times. Tunnelling between modes gives 48% of it, or 0.44 W/(m K), which is left out of the shares of the heat above. Our own correction for the longest sound waves, which phono3py's mesh samples poorly, gives 7% of the conductivity. In grains of 100 nm, whose walls scatter every phonon, it is 0.87 W/(m K), or 96% as much. That includes 0.44 W/(m K) of tunnelling, which was calculated again with the walls' scattering added to the modes' widths. Of the heat in those grains, tunnelling aside, half is carried below 48 cm⁻¹ and nine tenths below 209, and the lowest three branches carry 67%. With tunnelling, the conductivity within such a grain is 0.90 W/(m K) along a, 0.88 along b and 0.79 along c. Tunnelling isn't calculated again for the mean values without four-phonon scattering and with one isotope of each element, but is held at 0.44 W/(m K).", "By the fitted force constants, the lowest optical mode at Γ is 80 cm⁻¹, moving the atoms mostly along a, with 84% of its kinetic energy on Sr and 16% on F (14% on F1); and the lowest mode of the waves that double the cell, at q = (0, 0, 1/2), is 35 cm⁻¹, with 43% of its kinetic energy on Ba, 34% on Sr and 23% on F. Under 40 cm⁻¹ the fit can be off by tens of cm⁻¹, and can hide a weak instability. A mode can be low because its atoms are heavy, so these shares needn't show which atom is held most loosely.", "At 600 K its phonons are strongly damped. Heat then also shifts their frequencies, which is left out, and can change the value by a third or more.", "A separate calculation of its harmonic spectrum, by frozen waves, found no imaginary mode at its own wavevectors.", "The remaining notes are on the crystal's structure and ground state.", "The magnetic order is undecided, since the lowest states are too close to rank with confidence.", "Without a U, the gap in r²SCAN of a compound with moments on an open d shell can be several times too narrow."]}, "run_times": {"this_property": ["Drawing of randomly displaced supercells: 2 s on 4 vCPUs (AMD EPYC).", "r²SCAN single point, 130 runs (spin-polarised): from 7 s (36 atoms, 2×2×2 k-mesh) to 43 s (60 atoms, 2×2×2 k-mesh) on 16 vCPUs, summing to 35 min.", "r²SCAN single point, 16 runs (36 atoms, 6 k-points, spin-polarised): 37 to 69 s each on 4 vCPUs (Intel Xeon), summing to 13 min.", "PBEsol+U single point, 4 runs (12 atoms, spin-polarised): from 14 s (30 k-points, light settings) to 40 s (48 k-points) on 4 vCPUs (Intel Xeon), summing to 90 s.", "PBEsol+U single point (12 atoms, 210 k-points, spin-polarised): 11 s on 16 vCPUs (AMD EPYC).", "PBEsol+U search for the lowest filling of the orbitals, 2 runs (12 atoms, 18 k-points, spin-polarised, light settings): 12 to 16 s each on 4 vCPUs (Intel Xeon).", "PBEsol+U relaxation (12 atoms, 48 k-points, spin-polarised, 5 steps): 8 s on 16 vCPUs (AMD EPYC).", "PBEsol+U single point with band energies, 3 runs (12 atoms, 210 k-points, spin-polarised): from 18 s (bands at 15 k-points) to 34 s (bands at 82 k-points) on 16 vCPUs, summing to 75 s.", "PBEsol+U DFPT permittivity and Born charges with their ground state (12 atoms, 48 k-points, further k-points of its own for the field's response, spin-polarised): 19 s on 16 vCPUs (AMD EPYC).", "phono3py and FourPhonon, phonon Boltzmann transport with three-phonon scattering and randomly sampled four-phonon processes, after a fit of force constants to given forces (12 atoms, 693 three-phonon q-points): 9.5 min on 16 vCPUs (AMD EPYC).", "Together these used 13 vCPU-hours."]}}